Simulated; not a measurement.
{"material": "amorphous Hf₆₂Al₂₃Si₁₅ oxide", "family": "amorphous high-κ oxides", "design": {"base": "Hf", "second": "Si", "second_percent": 15, "third": "Al", "third_percent": 23, "fourth": null, "fourth_percent": 0, "nitrogen": 0}, "nominal_atomic_percent": {"Al": 7.97, "Hf": 21.49, "O": 65.34, "Si": 5.2}, "method": "One cell of this glass, which learned potentials quenched from the melt and DFT then relaxed. One cell's values scatter about the glass's. Springs kept the hot anions from pairing. So fast a quench leaves more disorder than a real glass has, and the composition may really crystallise or unmix. VASP then calculated the cells in r²SCAN+rVV10 at one k-point, without spin. A cell counts as relaxed if no force is over 0.15 eV/Å. A learned potential proposes how the ions follow a strain or a field, and directions in which it slides are pinned. That can leave one cell's modulus a fifth too high. The moduli are Voigt's averages, an upper bound. Neighbours are counted within 1.32 times the cation's usual distance to its three nearest anions, and their means are over the cations. The mean bond length averages each kind of bond's median. The formation energy is from the elements' crystals and molecules, whose runs had their own cutoff and k-meshes, with no correction. The electrons' responses are plain r²SCAN's. The spectrum is of independent electrons on a finer mesh, with the empty bands raised by HSE06's shift. Tauc's line is fitted where α is 30,000 to 200,000 per cm, and no gap is given where it ends well below the cells' lowest transitions. The index is at 633 nm, from ε∞ in a finite field, with that spectrum's dispersion.", "check_against_measurements": {"summary": "Against measurements on dense films and bulk glasses of oxides and oxynitrides, this method's mean error, and its root-mean-square error in a change, were: density 1% low and 5% (45 cases); Young's modulus 18% low and 21% (29 cases); index 1% high and 3% (34 cases); dielectric constant κ 3% low and 37% (76 cases); Tauc gap 13% low and 23% (31 cases, and 1 with no value). Over amorphous materials of all sorts, they were 1% high and 2% for 50 bond lengths, and 1% high and 13% for 53 coordination numbers. No formation energy or thermal conductivity was compared.", "properties": {"density": {"bar": "met", "least_change_taken_as_resolved": "12%"}, "Young's modulus": {"bar": "missed, with an error in a change of 21% (23% among films), against a bar of 11% and 64% for predicting no change", "least_change_taken_as_resolved": "26%"}, "refractive index": {"bar": "missed, with an error in a change of 4.1% among films, against a bar of 3.5% and 19% for predicting no change", "least_change_taken_as_resolved": "7%"}, "dielectric constant κ": {"bar": "missed, with an error in a change of 37% (45% among films), against a bar of 15% and 90% for predicting no change", "least_change_taken_as_resolved": "57%"}, "Tauc gap": {"bar": "missed, with an error in a change of 23%, against a bar of 9% and 39% for predicting no change", "least_change_taken_as_resolved": "26%"}, "mean bond length": {"bar": "missed, with an error in a change of 2.7% among films, against a bar of 2% and 22% for predicting no change", "least_change_taken_as_resolved": "4%"}, "mean coordination number": {"bar": "missed, with an error in a change of 13% (15% among films), against a bar of 10% and 69% for predicting no change", "least_change_taken_as_resolved": "17%"}}}, "atoms_in_the_cell": {"Al": 8, "Hf": 22, "O": 68, "Si": 6}, "density_g_per_cm3": 6.888, "youngs_modulus_gpa": 124.861, "mean_coordination": 5.472, "mean_bond_length_angstrom": 1.99, "formation_energy_ev_per_atom": -3.464, "bulk_modulus_gpa": 110.285, "shear_modulus_gpa": 47.609, "failures": [], "structure_from_the_learned_potential": {"cubic_cell_side_angstrom": 10.927, "positions_angstrom": {"Al": [[4.068, 10.833, 4.32], [2.087, 3.492, 8.012], [3.231, 6.3, 7.508], [4.473, 3.404, 0.782], [10.818, 4.717, 2.034], [10.82, 2.827, 10.294], [6.475, 8.623, 4.254], [7.226, 0.905, 4.925]], "Hf": [[2.821, 5.193, 2.536], [9.665, 2.004, 2.617], [10.901, 1.956, 5.677], [10.893, 10.747, 8.23], [5.036, 6.584, 10.665], [0.567, 5.284, 5.414], [5.033, 10.247, 7.196], [9.01, 7.35, 3.614], [2.958, 8.675, 9.087], [0.308, 10.31, 0.375], [1.82, 1.641, 2.233], [7.509, 3.238, 10.416], [2.941, 8.906, 1.903], [7.7, 1.245, 7.777], [8.733, 3.976, 6.862], [5.659, 5.222, 4.917], [3.561, 7.876, 5.017], [6.451, 6.64, 7.786], [8.435, 8.935, 7.063], [3.442, 2.473, 5.546], [5.015, 3.118, 8.166], [10.637, 6.886, 8.448]], "O": [[5.286, 7.118, 4.197], [4.886, 9.414, 2.138], [7.054, 10.767, 6.437], [6.398, 8.641, 7.627], [2.879, 9.51, 3.92], [7.186, 5.241, 6.346], [7.246, 3.296, 8.328], [9.678, 0.83, 4.364], [7.189, 8.321, 2.628], [9.274, 10.165, 0.067], [4.375, 5.196, 1.098], [0.123, 3.101, 1.2], [9.182, 4.035, 2.638], [5.441, 2.192, 1.603], [8.561, 1.76, 0.887], [10.448, 7.024, 10.384], [10.899, 0.611, 1.889], [10.443, 5.217, 7.272], [0.067, 1.04, 9.968], [9.318, 3.692, 9.978], [4.226, 10.11, 8.984], [7.805, 7.962, 5.235], [1.087, 3.557, 9.338], [0.931, 0.604, 6.731], [7.666, 2.312, 5.935], [2.266, 10.759, 1.282], [6.362, 5.623, 9.477], [3.265, 2.236, 7.665], [5.051, 3.502, 6.102], [6.405, 3.77, 3.435], [3.825, 4.409, 4.087], [0.999, 4.83, 3.445], [10.012, 6.436, 1.964], [5.642, 1.233, 7.926], [2.875, 7.13, 3.015], [3.863, 0.532, 5.967], [2.281, 6.359, 5.851], [2.863, 3.2, 1.49], [0.876, 8.435, 1.226], [9.707, 2.123, 7.406], [3.402, 4.659, 8.131], [1.21, 5.689, 1.07], [6.916, 10.51, 1.004], [1.759, 6.978, 8.405], [5.134, 9.489, 5.028], [7.697, 1.73, 3.232], [7.635, 10.288, 4.096], [5.545, 1.212, 4.161], [6.236, 8.008, 0.259], [3.41, 7.971, 0.11], [0.61, 2.273, 3.715], [7.181, 4.516, 1.053], [9.821, 9.154, 3.202], [10.476, 8.731, 7.841], [7.542, 5.852, 3.534], [3.421, 8.677, 6.929], [7.461, 1.156, 9.861], [8.493, 7.075, 7.96], [9.942, 3.772, 5.269], [8.868, 10.586, 8.26], [10.345, 6.729, 4.861], [1.58, 3.38, 6.181], [5.22, 3.237, 10.159], [3.089, 1.358, 3.735], [4.374, 7.08, 8.817], [9.722, 9.769, 5.771], [4.798, 6.294, 6.477], [1.248, 9.728, 9.535]], "Si": [[7.628, 4.582, 2.578], [8.092, 0.324, 0.196], [0.225, 6.983, 0.878], [6.337, 9.072, 1.463], [6.165, 2.175, 2.992], [9.262, 10.161, 4.304]]}}, "structure_relaxed_by_dft": {"cubic_cell_side_angstrom": 10.918, "positions_angstrom": {"Al": [[4.059, 10.827, 4.319], [2.087, 3.489, 7.997], [3.23, 6.304, 7.494], [4.454, 3.403, 0.775], [10.812, 4.716, 2.038], [10.802, 2.83, 10.282], [6.475, 8.623, 4.251], [7.216, 0.899, 4.923]], "Hf": [[2.822, 5.19, 2.535], [9.651, 2.012, 2.615], [10.888, 1.955, 5.668], [10.867, 10.753, 8.21], [5.027, 6.579, 10.655], [0.57, 5.272, 5.41], [5.024, 10.237, 7.201], [8.999, 7.339, 3.616], [2.95, 8.663, 9.082], [0.314, 10.309, 0.367], [1.809, 1.64, 2.231], [7.485, 3.264, 10.392], [2.939, 8.902, 1.901], [7.685, 1.239, 7.765], [8.748, 3.978, 6.892], [5.671, 5.21, 4.918], [3.56, 7.865, 5.005], [6.442, 6.629, 7.779], [8.428, 8.926, 7.069], [3.444, 2.47, 5.543], [5.016, 3.121, 8.148], [10.618, 6.881, 8.45]], "O": [[5.295, 7.112, 4.198], [4.888, 9.391, 2.127], [7.046, 10.745, 6.43], [6.394, 8.627, 7.623], [2.881, 9.509, 3.91], [7.192, 5.226, 6.346], [7.223, 3.29, 8.304], [9.677, 0.83, 4.353], [7.195, 8.313, 2.62], [9.266, 10.169, 0.062], [4.37, 5.192, 1.093], [0.113, 3.108, 1.193], [9.179, 4.041, 2.656], [5.43, 2.196, 1.593], [8.552, 1.78, 0.88], [10.423, 7.027, 10.383], [10.887, 0.626, 1.877], [10.451, 5.206, 7.277], [0.052, 1.046, 9.958], [9.305, 3.702, 9.924], [4.236, 10.089, 8.997], [7.804, 7.963, 5.238], [1.102, 3.54, 9.336], [0.941, 0.608, 6.718], [7.68, 2.293, 5.927], [2.258, 10.753, 1.281], [6.358, 5.588, 9.469], [3.266, 2.236, 7.643], [5.068, 3.485, 6.088], [6.405, 3.751, 3.437], [3.824, 4.414, 4.087], [0.999, 4.828, 3.446], [10.004, 6.433, 1.976], [5.63, 1.224, 7.914], [2.882, 7.127, 3.012], [3.862, 0.527, 5.962], [2.28, 6.354, 5.843], [2.853, 3.203, 1.494], [0.877, 8.432, 1.226], [9.702, 2.11, 7.413], [3.402, 4.657, 8.11], [1.216, 5.692, 1.069], [6.911, 10.512, 1.003], [1.749, 6.972, 8.395], [5.128, 9.481, 5.021], [7.69, 1.713, 3.22], [7.629, 10.273, 4.099], [5.536, 1.196, 4.15], [6.244, 8.0, 0.241], [3.41, 7.953, 0.113], [0.607, 2.283, 3.711], [7.184, 4.521, 1.059], [9.824, 9.138, 3.219], [10.458, 8.727, 7.846], [7.524, 5.845, 3.55], [3.419, 8.655, 6.933], [7.447, 1.178, 9.847], [8.488, 7.047, 7.955], [9.926, 3.768, 5.277], [8.844, 10.572, 8.268], [10.322, 6.714, 4.878], [1.573, 3.381, 6.174], [5.215, 3.235, 10.149], [3.084, 1.357, 3.73], [4.378, 7.067, 8.808], [9.715, 9.786, 5.79], [4.798, 6.281, 6.47], [1.248, 9.738, 9.511]], "Si": [[7.624, 4.578, 2.587], [8.083, 0.342, 0.188], [0.22, 6.981, 0.882], [6.344, 9.063, 1.45], [6.156, 2.16, 2.98], [9.26, 10.155, 4.313]]}}, "run_times": ["melt and quench on the learned potential PET-MAD-S 1.6 (with VASP's single points, to correct its pressure), 6 runs (98 to 104 atoms): 6,242 to 7,111 s each on 4 vCPUs (AMD EPYC).", "r²SCAN+rVV10 relaxation in VASP, 6 runs (98 to 104 atoms): 229 to 484 s each on 16 vCPUs (AMD EPYC, Intel Xeon).", "r²SCAN response to a field in VASP, 4 runs (98 to 101 atoms): 1,042 to 3,286 s each on 16 vCPUs (AMD EPYC).", "r²SCAN+rVV10 force constants in VASP, 4 runs (98 to 101 atoms): 578 to 1,061 s each on 16 vCPUs (AMD EPYC).", "r²SCAN+rVV10 elastic constants in VASP, 6 runs (98 to 104 atoms): 750 to 2,169 s each on 16 vCPUs (AMD EPYC).", "HSE06 levels in VASP, 4 runs (98 to 101 atoms): 135 to 528 s each on 16 vCPUs (AMD EPYC, Intel Xeon).", "r²SCAN optical spectrum in VASP, 4 runs (98 to 101 atoms): 451 to 690 s each on 16 vCPUs (AMD EPYC, Intel Xeon)."]}